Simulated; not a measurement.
{"formula": "Y2S3", "space_group": "P2_1/m", "property": "lattice thermal conductivity", "of": {"temperature_K": 600}, "method": {"name": "the phonons' Boltzmann equation with three-phonon, four-phonon and isotope scattering, and wave-like tunnelling between branches, on forces from r²SCAN", "program": "The DFT code, phono3py 4.13 and FourPhonon 1.3, with our own scripts for the force constants", "known_error": "In our test of r²SCAN near 300 K on 7 crystals with such strongly damped phonons, it was typically a factor of 1.4 from the measured value, and mostly too low."}, "notes": ["The conductivity is a mean over directions, for the perfect lattice as it is at 0 K, whether or not that survives to this temperature.", "The force constants were fitted to the forces in 70 randomly displaced supercells, with Born charges found by perturbation theory with r²SCAN.", "The strongest bonds set the cubic forces' share, which says little of a loosely held atom.", "The carriers' medians are weighted by the heat that each mode carries, and that of the free path needn't be the product of the other two. These medians follow whichever modes still carry the heat, so more scattering can raise them.", "Branches are counted from the lowest at each wavevector.", "The phonons' mesh has 195 wavevectors, and a listed mode's share of the heat is that of all its equivalent wavevectors together. The modes nearest Γ also stand for the longer waves that the mesh misses, so their shares, and those of the lowest frequencies, depend on the mesh.", "Tunnelling between branches is in the conductivity, and is left out of the shares of the heat and of the medians.", "An element's sites are numbered in the order in which the structure lists them.", "Wavevectors q are in the reciprocal axes of the conventional cell.", "The remaining notes are on the crystal's structure and ground state.", "A real form can lie above another if it is made at high pressure or temperature. DFT can also misrank two forms, as r²SCAN puts rutile above anatase, and hcp Co above bcc.", "The gap in r²SCAN is typically 20 to 30% too narrow, by our tests."], "caution": "Some of these results are doubtful; see the notes after them.", "structure": {"cell": {"a": 10.201, "b": 4.033, "c": 17.646, "beta": 98.63}, "sites": [["Y", "2e", 0.013, 0.25, 0.101], ["Y", "2e", 0.3112, 0.25, 0.4798], ["Y", "2e", 0.3126, 0.25, 0.7796], ["Y", "2e", 0.3757, 0.25, 0.0699], ["Y", "2e", 0.6702, 0.25, 0.7185], ["Y", "2e", 0.9513, 0.25, 0.3852], ["S", "2e", 0.1323, 0.25, 0.9687], ["S", "2e", 0.1816, 0.25, 0.3184], ["S", "2e", 0.2306, 0.25, 0.6273], ["S", "2e", 0.4484, 0.25, 0.9248], ["S", "2e", 0.4928, 0.25, 0.2319], ["S", "2e", 0.5491, 0.25, 0.5757], ["S", "2e", 0.7897, 0.25, 0.8687], ["S", "2e", 0.8619, 0.25, 0.2177], ["S", "2e", 0.8844, 0.25, 0.5327]], "relaxed_in": "r²SCAN", "starting_structure": "a measured one from the Crystallography Open Database"}, "values": {"conductivity_W_per_m_K": 1.6, "conductivity_by_axis_W_per_m_K": {"a": 1.5, "b": 2.1, "c": 1.3}, "isotopically_pure_conductivity_W_per_m_K": 1.6, "conductivity_in_100_nm_grains_W_per_m_K": 1.3, "conductivity_by_axis_within_one_100_nm_grain_W_per_m_K": {"a": 1.2, "b": 1.8, "c": 1.0}, "frequency_below_which_heat_is_carried_in_100_nm_grains_cm-1": {"50%": 56, "90%": 136}, "percent_of_heat_by_the_lowest_three_branches_in_100_nm_grains": 43, "lattice_thermal_diffusivity_mm2_per_s": 0.97, "isochoric_heat_capacity_MJ_per_m3_K": 1.69, "heat_carriers": {"median_free_path_nm": 20, "median_speed_km_per_s": 2.7, "median_lifetime_ps": 6.5, "percent_of_heat_capacity_that_carries_half_the_heat": 0.49}, "frequency_below_which_heat_is_carried_cm-1": {"50%": 46, "90%": 121}, "percent_of_heat_by_frequency_cm-1": {"0 to 40": 43, "40 to 60": 22, "60 to 80": 11, "80 to 100": 8, "100 to 120": 5, "120 to 140": 4, "140 to 160": 2, "over 160": 5}, "percent_of_heat_by_branch": {"1": 14, "2": 24, "3": 15, "4": 6, "5": 10, "6": 2, "7 to 90": 29}, "modes_that_carry_the_most_heat": [{"branch": 3, "at": "q = (1/5, 0, 0)", "equivalent_wavevectors": 2, "frequency_cm-1": 39, "speed_km_per_s": 5.7, "lifetime_ps": 19, "percent_of_heat": 5.4}, {"branch": 2, "at": "q = (0, 0, 1/3)", "equivalent_wavevectors": 2, "frequency_cm-1": 20, "speed_km_per_s": 3.0, "lifetime_ps": 53, "percent_of_heat": 4.5}, {"branch": 2, "at": "q = (0, 1/13, 0)", "equivalent_wavevectors": 2, "frequency_cm-1": 21, "speed_km_per_s": 3.2, "lifetime_ps": 50, "percent_of_heat": 4.3}, {"branch": 3, "at": "q = (0, 1/13, 0)", "equivalent_wavevectors": 2, "frequency_cm-1": 36, "speed_km_per_s": 5.5, "lifetime_ps": 16, "percent_of_heat": 4.0}, {"branch": 2, "at": "q = (1/5, 1/13, 0)", "equivalent_wavevectors": 4, "frequency_cm-1": 31, "speed_km_per_s": 3.2, "lifetime_ps": 20, "percent_of_heat": 3.0}, {"branch": 5, "at": "q = (0, 1/13, 1/3)", "equivalent_wavevectors": 4, "frequency_cm-1": 49, "speed_km_per_s": 5.0, "lifetime_ps": 7.0, "percent_of_heat": 2.6}, {"branch": 1, "at": "q = (1/5, 1/13, 0)", "equivalent_wavevectors": 4, "frequency_cm-1": 28, "speed_km_per_s": 3.0, "lifetime_ps": 18, "percent_of_heat": 2.3}, {"branch": 5, "at": "q = (1/5, 0, −1/3)", "equivalent_wavevectors": 2, "frequency_cm-1": 48, "speed_km_per_s": 5.0, "lifetime_ps": 9.6, "percent_of_heat": 2.1}], "heat_capacity_weighted_anharmonic_linewidth_percent_of_frequency": 4.0, "cubic_forces_at_classical_thermal_displacements_percent_of_harmonic": 24, "four_phonon_percent_of_heat_carrying_phonons_scattering": 8, "tunnelling_percent_of_conductivity": 23}, "ground_state": {"method": "r²SCAN", "program": "dft", "energy_above_hull_meV_per_atom": 9, "magnetic_order": "none"}, "notes_on_the_results": {"notes": ["The conductivity would be 7% higher without four-phonon scattering, and 1% lower in the relaxation-time approximation.", "Our own correction for the longest sound waves, which phono3py's mesh samples poorly, gives 14% of the conductivity.", "The grains' walls are taken to scatter every phonon. The conductivity in grains includes 0.38 W/(m K) of tunnelling, which was calculated again with the walls' scattering added to the modes' widths. The values by axis within one grain include tunnelling.", "Tunnelling isn't calculated again for the mean values without four-phonon scattering and with one isotope of each element, but is held at 0.38 W/(m K).", "By the fitted force constants, the lowest optical mode at Γ is 51 cm⁻¹, moving the atoms mostly along b, with 70% of its kinetic energy on Y (30% on Y1 and 15% on Y2) and 30% on S; and the lowest mode of the waves that double the cell, at q = (0, 0, 1/2), is 27 cm⁻¹, moving the atoms mostly along a, with 65% of its kinetic energy on Y (20% on Y2 and 18% on Y6) and 35% on S. Under 40 cm⁻¹ the fit can be off by tens of cm⁻¹, and can hide a weak instability. A mode can be low because its atoms are heavy, so these shares needn't show which atom is held most loosely.", "At 600 K its phonons are strongly damped. Heat then also shifts their frequencies, which is left out, and can change the value by a third or more.", "A separate calculation of its harmonic spectrum, by frozen waves, found no imaginary mode at its own wavevectors.", "The remaining notes are on the crystal's structure and ground state.", "The crystal lies 9 meV per atom above another structure of this formula, one built by analogy with a form of Tm₂S₃, in space group Ia-3."]}, "run_times": {"this_property": ["Drawing of randomly displaced supercells: 3 s on 4 vCPUs (AMD EPYC).", "r²SCAN single point, 74 runs: from 12 s (90 atoms, 4 k-points) to 2.2 min (150 atoms, 12 k-points) on 16 vCPUs, summing to 31 min.", "r²SCAN DFPT permittivity and Born charges with their ground state (30 atoms, 24 k-points, further k-points of its own for the field's response): 72 s on 16 vCPUs (AMD EPYC).", "phono3py and FourPhonon, phonon Boltzmann transport with three-phonon scattering and randomly sampled four-phonon processes, after a fit of force constants to given forces (30 atoms, 195 three-phonon q-points): 8.9 min on 16 vCPUs (AMD EPYC).", "Together these used 11 vCPU-hours."]}}